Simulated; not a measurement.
{"formula": "US2O9", "space_group": "P-1", "property": "large polarons", "method": {"name": "r²SCAN, by Fröhlich's model and Feynman's solution of it, from the band masses, the Born charges and the vibrations at Γ", "program": "dft", "known_error": "In our tests on six simple semiconductors and halides, the electrons' coupling lay within 20% of the value that follows from measurements in five (listed by Devreese, arXiv:cond-mat/0004497) and was half of it in CuCl (whose measured phonon we took from memory), and holes, edges of d or f bands and compounds of Pb, Bi or Po weren't tested."}, "notes": ["Spin–orbit coupling is left out. Where an edge is made of the levels of U, other than s levels, it can change that carrier's mass severalfold, and the other values change with the mass.", "Masses are in electron masses, at the polar phonons' energy from each band edge, and α is the Fröhlich coupling. The model leaves out short-range forces, which can trap a carrier whatever its α.", "Here k is in the reciprocal vectors of the cell that is given.", "The remaining notes are on the crystal's structure and ground state.", "Where empty 5f levels set the gap, that in r²SCAN can be far narrower than a hybrid functional's, and we haven't tested it against measurement.", "With spin–orbit coupling a gap in r²SCAN is usually too narrow, so it needn't be nearer the real one than the gap without."], "structure": {"cell": {"a": 6.549, "b": 6.877, "c": 8.052, "alpha": 87.43, "beta": 78.79, "gamma": 75.14}, "sites": [["U", "2i", 0.2051, 0.1984, 0.2524], ["S", "2i", 0.0179, 0.7491, 0.1499], ["S", "2i", 0.3928, 0.259, 0.6448], ["O", "2i", 0.0208, 0.2873, 0.0157], ["O", "2i", 0.0312, 0.7942, 0.5998], ["O", "2i", 0.0992, 0.5651, 0.2374], ["O", "2i", 0.1429, 0.8951, 0.1457], ["O", "2i", 0.2083, 0.1381, 0.7381], ["O", "2i", 0.3323, 0.3173, 0.4812], ["O", "2i", 0.3826, 0.4198, 0.7528], ["O", "2i", 0.4157, 0.908, 0.3739], ["O", "2i", 0.4416, 0.1927, 0.1057]], "relaxed_in": "r²SCAN", "starting_structure": "a calculated one from the Materials Project"}, "values": {"electron_frohlich_coupling": null, "electron_polaron_binding_meV": null, "electron_polaron_mass_m_e": null, "hole_frohlich_coupling": 7.72, "hole_polaron_binding_meV": null, "hole_polaron_mass_m_e": null, "mean_longitudinal_polar_phonon_meV": 54}, "ground_state": {"method": "r²SCAN", "program": "dft", "energy_above_hull_meV_per_atom": 0, "magnetic_order": "none"}, "notes_on_the_results": {"notes": ["ε∞ is 2.82 and ε₀ is 6.45, and 1/ε∞ − 1/ε₀, as a mean over directions, is 0.199. The longitudinal polar modes that screen most lie between 22 and 162 meV. One mean stands for them only roughly.", "Electrons, at a point near k = (0.27, −0.15, 0.27): by our interpolation, one of their bands is flat, or curves the other way, in some direction, so no mass is given, and the model isn't applied.", "Holes, at Γ: the conductivity mass is 6.6, and α uses ⟨√m⟩² = 5.2. Summed over the polar modes, α is 7.72, and with a mean phonon of 55 meV the length √(ħ/2mω) is 3.7 Å. The polaron is bound by 506 meV, and its mass is 220. With the band's anisotropy, the coupling adds to the polaron's mass, to first order, as α = 9.10 would in a round band. By direction and band, the masses run from about 2.5 to 14 or more, so one mass stands for them only roughly. The polaron's binding and mass count as no value, since so strongly coupled a carrier may well trap itself and hop, which a large polaron's model doesn't describe. Many carriers would lie further from the edge than the band was followed, so the conductivity mass and the polaron's mass are rough.", "Each band within 0.12 eV of an edge is calculated out to 0.4 Å⁻¹ from it, and interpolated smoothly between the calculated directions. The conductivity mass is from the carriers' mean squared speed in those bands, by Boltzmann's weights. Their kT is set to two fifths of the phonons' energy, so that a parabolic band's current would be carried at that energy.", "For the coupling and the range of masses, a band is taken as a parabola in each direction, which understates α and the polaron's mass where it flattens further out. Where it doesn't reach the phonons' energy, the parabola is fitted where it comes nearest to that, and is rough. In the coupling, a split-off band counts by its Boltzmann factor at 300 K, or is left out if it's over 0.04 eV away and flat in some direction. A polaron's mass is the conductivity mass times the factor that Feynman's whole solution gives for the ellipsoid that best fits its band."]}, "run_times": {"this_property": ["r²SCAN DFPT Γ-point phonons, permittivity and Born charges with their ground state (24 atoms, 48 k-points, 4×4×4 k-mesh for the field's response in a reduced basis): 52 min on 16 vCPUs (Intel Xeon).", "r²SCAN single point with band energies, 5 runs (24 atoms, 36 k-points): from 5 s (bands at 15 k-points) to 21 s (bands at 392 k-points) on 16 vCPUs, summing to 68 s.", "Together these used 14 vCPU-hours."]}}